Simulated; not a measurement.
{"material": "amorphous Zn₈₀In₂₀ oxide", "nominal_atomic_percent": {"In": 9.52, "O": 52.38, "Zn": 38.1}, "how_its_cells_were_made": "The learned potential PET-MAD-S 1.6 cooled 6 melts of about 104 atoms (starting temperature 2700 to 3200 K) at 60 to 200 K/ps, with its pressure corrected to DFT's, to 45% of their starting temperature, and then to 300 K in a few ps. VASP, in r²SCAN+rVV10 without spin, then relaxed each glass's atoms and volume at 0 K. Springs kept the hot anions from pairing. So fast a quench leaves more disorder than a real glass has, and the composition may really crystallise or unmix.", "cell": "Number 3 of 6. One cell's values scatter about the glass's.", "atoms_in_the_cell": {"In": 10, "O": 54, "Zn": 39}, "structure": {"method": "A learned potential's quench, last relaxed in r²SCAN+rVV10 by our DFT code.", "cubic_cell_side_angstrom": 10.874, "positions_angstrom": {"In": [[2.83, 3.41, 10.7], [8.06, 2.45, 7.06], [6.03, 10.1, 3.76], [1.5, 0.69, 9.32], [10.6, 4.11, 3.95], [1.93, 5.93, 5.68], [8.17, 5.91, 1.75], [0.2, 1.76, 5.89], [2.84, 3.79, 3.3], [3.34, 0.23, 0.93]], "O": [[10.77, 8.58, 8.69], [5.44, 6.43, 6.98], [6.7, 9.79, 1.79], [2.81, 4.98, 7.36], [1.93, 5.23, 10.43], [8.29, 6.91, 8.92], [4.06, 3.7, 1.51], [0.73, 9.3, 3.32], [7.45, 4.38, 0.39], [4.31, 2.58, 4.09], [3.97, 1.95, 7.14], [2.07, 1.47, 2.27], [0.45, 6.07, 4.25], [6.41, 5.52, 3.73], [8.74, 7.41, 3.18], [0.9, 2.56, 10.5], [5.67, 8.1, 4.47], [4.44, 0.18, 2.67], [5.11, 9.36, 7.61], [2.58, 7.96, 6.16], [1.83, 0.34, 5.24], [1.62, 10.3, 0.16], [2.5, 10.15, 8.15], [9.66, 9.12, 0.71], [4.73, 9.81, 10.78], [7.0, 7.25, 0.7], [4.61, 4.09, 9.49], [3.46, 1.5, 10.05], [9.53, 3.44, 5.73], [1.02, 2.23, 7.75], [7.69, 10.15, 9.83], [0.28, 6.03, 7.29], [6.13, 1.93, 0.58], [1.09, 7.38, 0.78], [10.5, 8.77, 5.75], [6.58, 1.43, 8.07], [8.18, 10.24, 3.92], [8.87, 4.25, 2.83], [9.41, 1.45, 1.34], [9.32, 0.75, 6.61], [10.22, 0.69, 9.3], [1.0, 4.04, 2.21], [5.03, 0.16, 5.34], [3.66, 5.47, 4.46], [8.05, 9.17, 7.21], [3.18, 7.33, 9.13], [8.46, 6.5, 6.13], [9.74, 5.93, 0.24], [1.55, 3.54, 5.1], [9.02, 3.81, 8.45], [10.51, 1.73, 3.84], [6.59, 3.54, 5.9], [4.07, 7.25, 1.64], [7.12, 2.1, 3.2]], "Zn": [[6.38, 0.09, 0.19], [0.89, 0.33, 3.33], [4.77, 6.58, 3.24], [4.29, 5.73, 8.42], [2.54, 3.14, 6.87], [8.42, 9.06, 2.2], [4.6, 8.1, 6.17], [9.53, 5.02, 6.84], [0.37, 2.23, 1.47], [1.45, 9.3, 5.28], [4.01, 9.13, 9.18], [5.3, 2.07, 2.42], [1.73, 8.35, 8.01], [0.58, 5.51, 1.06], [7.92, 2.72, 1.31], [0.75, 9.14, 1.41], [2.88, 6.96, 0.2], [5.62, 3.93, 0.27], [3.83, 10.86, 6.92], [9.49, 10.18, 8.22], [5.36, 5.09, 5.51], [7.86, 8.27, 10.23], [10.44, 2.71, 9.1], [7.42, 7.02, 4.58], [4.96, 2.2, 8.83], [9.35, 0.04, 0.02], [8.46, 5.18, 9.77], [8.92, 9.93, 5.61], [7.41, 3.81, 4.09], [6.71, 10.37, 8.03], [5.34, 2.08, 5.72], [8.77, 1.1, 3.28], [1.43, 5.55, 8.68], [9.82, 7.6, 7.22], [10.45, 7.75, 4.02], [10.46, 7.64, 10.37], [5.48, 8.38, 1.09], [3.38, 0.84, 4.18], [7.14, 7.27, 7.42]]}}, "density": {"method": "The volume that VASP's r²SCAN+rVV10 gave after the learned potential's quench.", "known_error": "It was 4% from the measured density (root mean square) in 45 oxide glasses and dense films.", "g_per_cm3": 5.89}, "thermal_conductivity": {"method": "Calculated by the harmonic theory of Allen and Feldman, in r²SCAN+rVV10 without spin, by our plane-wave PAW DFT code. That relaxed the cell's atoms again at its volume, to 0.003 eV/Å, and found its force constants by perturbation theory, at 500 eV and Γ. They were interpolated to 4×4×4 wavevectors, with the long-ranged forces of the Born charges. A mode's diffusivity sums its couplings to the others by the heat flux, and we gave that sum's delta function a Gaussian's standard deviation of 0.87 meV, which is four spacings of the lower half of the modes. The modes have Bose–Einstein statistics, and the structure is frozen at every temperature. Anharmonicity, the long free paths of sound waves, any electrons' heat and a film's interfaces are left out.", "known_error": "It usually reads low, and it failed its check on films. For about 55 bulk oxide glasses at room temperature, it gave a median 0.8 of the measured value, and 0.65 to 1.1 for eight in ten. About a quarter of those were measured as diffusivities, which we multiplied by our own heat capacities. For 19 oxide and nitride films the median was 0.8 too, but that range was 0.5 to 1.6, and it predicted the changes between one laboratory's films no better than assuming none. In–Zn and In–Ga–Zn oxides read 0.45 to 0.75, and no oxide of Hf or Zr could be checked. Other temperatures are nearly unchecked, and the cold values can be much lower still, as Si₃N₄'s was at 100 K.", "at_300_k_w_per_m_k": 0.802, "along_x_y_and_z_at_300_k_w_per_m_k": [0.823, 0.779, 0.803], "by_temperature_w_per_m_k": {"100 K": 0.488, "150 K": 0.62, "200 K": 0.706, "250 K": 0.763, "300 K": 0.802, "400 K": 0.847, "500 K": 0.872, "600 K": 0.886}}, "dielectric_response": {"method": "Perturbation theory in r²SCAN+rVV10 by our DFT code, on a shifted 2×2×2 mesh, with the ions' part from the harmonic modes at Γ. One soft mode can dominate that part in a cell.", "known_error": "These weren't themselves checked against measurements. In 356 oxide cells both constants were a median 2% above those of a method in VASP, whose static constant erred by about 25% against measured oxides. That one was 1.6 to 1.8 times too high for five of nine films with much La or Zr, and only 0.4 to 0.6 of the four highest measured constants, those of Nb₂O₅, SrTa₂O₆, LaLuO₃ and a bismuth borate.", "electronic_dielectric_constant": 4.41, "static_dielectric_constant": 13.5, "mean_born_charges_e": {"In": 3.18, "O": -2.1, "Zn": 2.09}}, "notes_on_the_results": {"remarks": ["1 of the 6 melts showed Bragg peaks at first, and ended amorphous only when cooled again, faster."]}, "run_times": ["r²SCAN+rVV10 relaxation, perturbation theory with a field and Allen–Feldman sums in our DFT code (103 atoms): 624 s on 16 vCPUs (AMD EPYC)."]}